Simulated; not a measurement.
{"subject": "Diffusion of Mg along the Σ19 (116)[1-10] symmetric tilt boundary of Mo (bcc)", "series": ["Solutes and the host's own atoms diffusing along the Σ19 (116)[1-10] symmetric tilt boundary of Mo (bcc), in which the moving element changes", "Diffusion of Mg along grain boundaries of Mo (bcc), in which the boundary changes", "Diffusion of Mg along the Σ19 (116)[1-10] symmetric tilt boundary of metals, in which the host changes"], "method": "Plane-wave PAW r²SCAN, at a cutoff of 450 eV, with no spin–orbit coupling, zero-point energy, tunnelling or entropy. The periodic cell has 108 sites and one defect, 8.2 Å from its images. Its size is fixed, as are the atoms at its second boundary, 14.1 Å away. The perfect crystal's cell has 128 sites, and meshes that are about as dense. A learned potential proposed the defect's forms and the hops between them, some of several atoms at once, within about 4.5 Å of the boundary. An optimiser of ours then relaxed on r²SCAN's forces the forms that might be lowest, and the forms and saddles of the lowest routes, aiming at 0.03 eV/Å, on 6 k-points and with a Gaussian smearing of 0.25 eV. Those runs had no spin. It passed by those of the host's hops that the potential, corrected by the case's DFT results, put about 0.3 eV or more under their route's top. For some lesser hop it found only a path that stays under the route's top, and no saddle. Hops in which atoms pass from site to site in a ring round the cell were left out. Each relaxed hop was traced from end to end, in steps that move no atom by more than about 1 Å, so a short one may have no points but its ends and its top. No frequencies were calculated. Each energy is a single point on 32 k-points, with a search for lower electronic states, extrapolated from a smearing of 0.15 eV. There the program solves a few k-points and interpolates to the rest, and the search's trials take a coarser mesh. The other methods are such single points on r²SCAN's deciding structures, on 32 k-points, scaled to their own volume of Mo: PBEsol (300 eV, lengths × 0.9932) and RPBE (300 eV, lengths × 1.008). Lengths, charges and moments are r²SCAN's. A route is a chain of hops that carries Mg on without end, at least partly along the named direction, and its migration barrier is its highest point over that defect's lowest form. A guest and its vacancy or extra atom travel together, within about half the cell's width, so routes on which they part are left out. Each activation energy counts from the lowest state in its own cell, so where the boundary binds the mover it can have a higher one than the crystal and still carry more. An activation energy adds the cost of forming that defect from the lowest state of Mg in the same cell, with the host's atoms taken from or given to the perfect crystal.", "known_errors": "In random cases without a gap, a second search, twice as hard and on another potential, changed the easiest direction's value by 0.03 eV on average (2% of the mean value), and by over 0.1 eV in 4 of 32, and the other direction's by 0.02 eV on average (1% of the mean value), and by over 0.1 eV in 3 of 32. In tests, mostly of metals' grain boundaries, a new search in a cell of about twice the area changed the easiest direction's value by 0.15 eV on average (8% of the mean value), and by over 0.1 eV in 7 of 12, and the other direction's by 0.13 eV on average (6% of the mean value), and by over 0.1 eV in 3 of 11. One ordered boundary or interface at 0 K isn't a real one, which is more disordered and has many routes.", "lab_check": "This sort missed its lab check, of activation energies in metals. Differences between guests in one metal were off by 0.41 eV, or 148% of their measured size. Differences between metals' self-diffusion were off by 0.50 eV, or 54% of their measured size. Most guests' measurements are of the triple product, which includes segregation, and were compared with the route's top over the guest in the perfect crystal. The median of three of our higher-energy boundaries stood for a polycrystal. Each was taken in its easiest direction, though a real polycrystal needs the harder ones too.", "clean_boundary": {"method": "r²SCAN", "crystal": "bcc", "sigma": 19, "disorientation_deg": 26.53, "energy_J_m2": 2.155, "excess_volume_A": 0.3, "work_of_separation_J_m2": 4.65, "roomiest_hole_radius_A": 2.23, "roomiest_hole_radius_in_the_bulk_A": 1.76, "repeat_in_coincidence_cells": 1, "found_by": "A search of 2,052 trials on interatomic potentials, ranked by the learned PET-MAD, varied the grains' slide, the boundary's number of atoms and its repeat, at the crystal's composition. r²SCAN relaxed the lowest candidates, and this is the lowest of those that ended soundly, or the simplest that ties with it. Another form lies within 3% of its energy."}, "doubts": ["Some of these results are doubtful; see the notes after them."], "in_the_perfect_crystal": [{"defect": "Mg on a site", "searched": {"PET-MAD": {"starts": 5, "forms": 1}, "r²SCAN": {"forms": 1}}, "forms": [{"form": "A", "Mg": {"neighbours_A": {"Mo": [2.78, 2.78, 2.78, 2.78, 2.78, 2.78, 2.78, 2.78, 3.12, 3.12, 3.12, 3.12, 3.12, 3.12]}, "next_atom_beyond_those_A": 4.46, "Voronoi_volume_A3": 16.1, "from_the_nearest_Mo_site_A": 0.0, "Bader_charge_e": 1.56}, "over_the_lowest_form_eV": {"r²SCAN": 0.0}}], "lowest_form_over_the_lowest_state_of_Mg_here_eV": {"r²SCAN": 0.0, "PBEsol": 0.0, "RPBE": 0.0}}, {"defect": "Mg in place of Mo, with one Mo vacancy", "searched": {"PET-MAD": {"starts": 25, "forms": 6, "paths": 12}, "r²SCAN": {"forms": 2, "paths": 2}}, "forms": [{"form": "A", "Mg": {"neighbours_A": {"Mo": [2.75, 2.75, 2.75, 2.82, 2.82, 2.82, 2.93, 3.03, 3.03, 3.03, 3.22, 3.22, 3.22]}, "next_atom_beyond_those_A": 4.27, "Voronoi_volume_A3": 18.2, "from_the_nearest_Mo_site_A": 0.19, "Bader_charge_e": 1.55}, "emptiest_Mo_site_before_it_was_emptied": {"neighbours_A": {"Mo": [2.73, 2.73, 2.73, 2.73, 2.73, 2.73, 2.73, 2.73, 3.15, 3.15, 3.15, 3.15, 3.15, 3.15]}, "next_atom_beyond_those_A": 4.46, "Voronoi_volume_A3": 15.6}, "nearest_atom_to_that_site_now_A": 2.54, "Mg_to_that_A": 2.54, "over_the_lowest_form_eV": {"r²SCAN": 0.0}}, {"form": "B", "Mg": {"neighbours_A": {"Mo": [2.78, 2.78, 2.78, 2.78, 2.78, 2.78, 2.78, 2.78, 3.11, 3.11, 3.11, 3.12, 3.13, 3.13]}, "next_atom_beyond_those_A": 4.45, "Voronoi_volume_A3": 16.2, "from_the_nearest_Mo_site_A": 0.01, "Bader_charge_e": 1.56}, "emptiest_Mo_site_before_it_was_emptied": {"neighbours_A": {"Mo": [2.73, 2.73, 2.73, 2.73, 2.73, 2.73, 2.73, 2.73, 3.15, 3.15, 3.15, 3.15, 3.15, 3.15]}, "next_atom_beyond_those_A": 4.46, "Voronoi_volume_A3": 15.6}, "nearest_atom_to_that_site_now_A": 2.68, "Mg_to_that_A": 4.45, "over_the_lowest_form_eV": {"r²SCAN": 0.2}}], "lowest_form_over_the_lowest_state_of_Mg_here_eV": {"r²SCAN": 2.92, "PBEsol": 2.84, "RPBE": 2.62}, "main_hops": [{"hop": 1, "between_forms": ["A", "A"], "atoms_that_move_A": [["Mg", 2.35]], "Mg_at_the_top": {"neighbours_A": {"Mo": [2.71, 2.71, 2.71, 2.71, 2.71, 2.71]}, "next_atom_beyond_those_A": 3.38, "Voronoi_volume_A3": 19.9, "Bader_charge_e": 1.54}, "top_over_its_two_ends_eV": {"r²SCAN": [0.64, 0.64]}, "top_over_the_lowest_form_eV": {"r²SCAN": 0.64}}, {"hop": 2, "between_forms": ["A", "B"], "atoms_that_move_A": [["Mo", 2.66]], "Mo_at_the_top": {"neighbours_A": {"Mo": [2.65, 2.66, 2.66, 2.69, 2.69, 2.7]}, "next_atom_beyond_those_A": 3.14, "Voronoi_volume_A3": 19.2, "Bader_charge_e": 0.04}, "top_over_its_two_ends_eV": {"r²SCAN": [1.4, 1.2]}, "top_over_the_lowest_form_eV": {"r²SCAN": 1.4}}], "lowest_route_in_any_direction": {"hops_in_a_repeat": 7, "repeat_A": 2.74, "highest_hop": 2, "migration_barrier_eV": {"r²SCAN": 1.4, "PBEsol": 1.31, "RPBE": 1.24}}}, {"defect": "Mg as an interstitial, or on a site beside an interstitial Mo atom", "not_calculated": "The learned potential put this defect's forms, and any routes that it found, over 1 eV above another's."}], "at_the_boundary": [{"defect": "Mg on a site", "searched": {"PET-MAD": {"starts": 33, "forms": 17}, "r²SCAN": {"forms": 2}}, "forms": [{"form": "A", "Mg": {"height_A": 0.56, "neighbours_A": {"Mo": [2.72, 2.9, 2.92, 3.05, 3.05, 3.11, 3.11, 3.15, 3.15, 3.29, 3.39, 3.39, 3.41, 3.49, 3.49]}, "next_atom_beyond_those_A": 3.72, "Voronoi_volume_A3": 20.6, "from_the_nearest_Mo_site_A": 0.47, "Bader_charge_e": 1.56}, "over_the_lowest_form_eV": {"r²SCAN": 0.0}}], "lowest_form_over_the_lowest_state_of_Mg_here_eV": {"r²SCAN": 0.0, "PBEsol": 0.0, "RPBE": 0.0}}, {"defect": "Mg in place of Mo, with one Mo vacancy", "searched": {"PET-MAD": {"starts": 292, "forms": 281, "paths": 923}, "r²SCAN": {"forms": 50, "paths": 24, "further_tops_looked_at": 51}}, "forms": [{"form": "A", "Mg": {"height_A": 0.53, "neighbours_A": {"Mo": [3.04, 3.09, 3.09, 3.09, 3.15, 3.15, 3.18, 3.18, 3.18, 3.23, 3.25, 3.25, 3.26, 3.26]}, "next_atom_beyond_those_A": 3.7, "Voronoi_volume_A3": 21.9, "from_the_nearest_Mo_site_A": 0.57, "Bader_charge_e": 1.56}, "emptiest_Mo_site_before_it_was_emptied": {"height_A": 0.49, "neighbours_A": {"Mo": [2.55, 2.56, 2.62, 2.63, 2.63, 2.65, 2.65, 2.83, 2.92, 3.11, 3.11]}, "next_atom_beyond_those_A": 4.13, "Voronoi_volume_A3": 14.7}, "nearest_atom_to_that_site_now_A": 2.3, "Mg_to_that_A": 2.3, "over_the_lowest_form_eV": {"r²SCAN": 0.0}}, {"form": "B", "Mg": {"height_A": 0.53, "neighbours_A": {"Mo": [3.1, 3.11, 3.11, 3.11, 3.13, 3.14, 3.14, 3.16, 3.2, 3.2, 3.24, 3.24, 3.27, 3.27, 3.75, 3.75]}, "next_atom_beyond_those_A": 4.43, "Voronoi_volume_A3": 22.0, "from_the_nearest_Mo_site_A": 0.57, "Bader_charge_e": 1.56}, "emptiest_Mo_site_before_it_was_emptied": {"height_A": 0.49, "neighbours_A": {"Mo": [2.55, 2.56, 2.62, 2.63, 2.63, 2.65, 2.65, 2.83, 2.92, 3.11, 3.11]}, "next_atom_beyond_those_A": 4.13, "Voronoi_volume_A3": 14.7}, "nearest_atom_to_that_site_now_A": 2.29, "Mg_to_that_A": 2.29, "host_atoms_well_off_their_sites": 1, "over_the_lowest_form_eV": {"r²SCAN": 0.04}}, {"form": "C", "Mg": {"height_A": 2.04, "neighbours_A": {"Mo": [2.93, 3.01, 3.04, 3.04, 3.08, 3.08, 3.23, 3.23, 3.23, 3.23, 3.32, 3.33, 3.34, 3.37, 3.59]}, "next_atom_beyond_those_A": 3.9, "Voronoi_volume_A3": 21.7, "from_the_nearest_Mo_site_A": 0.81, "Bader_charge_e": 1.56}, "emptiest_Mo_site_before_it_was_emptied": {"height_A": 1.87, "neighbours_A": {"Mo": [2.62, 2.62, 2.65, 2.65, 2.68, 2.68, 2.76, 2.88, 3.02, 3.19, 3.19, 3.25, 3.25]}, "next_atom_beyond_those_A": 4.24, "Voronoi_volume_A3": 15.7}, "nearest_atom_to_that_site_now_A": 1.97, "Mg_to_that_A": 1.97, "host_atoms_well_off_their_sites": 2, "over_the_lowest_form_eV": {"r²SCAN": 0.11}}, {"form": "D", "Mg": {"height_A": 0.72, "neighbours_A": {"Mo": [2.61, 2.62, 2.69, 2.69, 2.74, 2.81, 2.85, 2.97, 2.99, 3.2]}, "next_atom_beyond_those_A": 3.29, "Voronoi_volume_A3": 17.1, "from_the_nearest_Mo_site_A": 0.25, "Bader_charge_e": 1.51}, "emptiest_Mo_site_before_it_was_emptied": {"height_A": 0.49, "neighbours_A": {"Mo": [2.55, 2.56, 2.62, 2.63, 2.63, 2.65, 2.65, 2.83, 2.92, 3.11, 3.11]}, "next_atom_beyond_those_A": 4.13, "Voronoi_volume_A3": 14.7}, "nearest_atom_to_that_site_now_A": 2.39, "Mg_to_that_A": 2.4, "host_atoms_well_off_their_sites": 1, "over_the_lowest_form_eV": {"r²SCAN": 1.29}}, {"form": "E", "Mg": {"height_A": 1.0, "neighbours_A": {"Mo": [2.63, 2.67, 2.74, 2.83, 2.85, 2.87, 2.9, 2.92, 3.17, 3.21, 3.33, 3.39, 3.41]}, "next_atom_beyond_those_A": 3.82, "Voronoi_volume_A3": 17.5, "from_the_nearest_Mo_site_A": 0.36, "Bader_charge_e": 1.53}, "emptiest_Mo_site_before_it_was_emptied": {"height_A": 0.89, "neighbours_A": {"Mo": [2.59, 2.62, 2.63, 2.63, 2.64, 2.64, 2.76, 2.81, 2.97, 3.21, 3.21]}, "next_atom_beyond_those_A": 3.73, "Voronoi_volume_A3": 15.7}, "nearest_atom_to_that_site_now_A": 1.87, "Mg_to_that_A": 3.52, "host_atoms_well_off_their_sites": 1, "over_the_lowest_form_eV": {"r²SCAN": 1.37}}, {"form": "F", "Mg": {"height_A": 2.22, "neighbours_A": {"Mo": [2.59, 2.62, 2.7, 2.74, 2.77, 2.89, 3.0, 3.01, 3.04, 3.22]}, "next_atom_beyond_those_A": 3.47, "Voronoi_volume_A3": 17.9, "from_the_nearest_Mo_site_A": 0.21, "Bader_charge_e": 1.5}, "emptiest_Mo_site_before_it_was_emptied": {"height_A": 0.89, "neighbours_A": {"Mo": [2.59, 2.62, 2.63, 2.63, 2.64, 2.64, 2.76, 2.81, 2.97, 3.21, 3.21]}, "next_atom_beyond_those_A": 3.73, "Voronoi_volume_A3": 15.7}, "nearest_atom_to_that_site_now_A": 2.19, "Mg_to_that_A": 2.45, "host_atoms_well_off_their_sites": 2, "over_the_lowest_form_eV": {"r²SCAN": 1.44}}, {"form": "G", "Mg": {"height_A": 1.3, "neighbours_A": {"Mo": [2.54, 2.58, 2.64, 2.65, 2.72, 2.75, 2.94, 2.96, 2.96, 3.24, 3.32]}, "next_atom_beyond_those_A": 3.65, "Voronoi_volume_A3": 16.5, "from_the_nearest_Mo_site_A": 0.53, "Bader_charge_e": 1.51}, "emptiest_Mo_site_before_it_was_emptied": {"height_A": 2.27, "neighbours_A": {"Mo": [2.64, 2.64, 2.64, 2.68, 2.71, 2.71, 2.83, 2.92, 3.07, 3.17, 3.17, 3.19, 3.19]}, "next_atom_beyond_those_A": 3.83, "Voronoi_volume_A3": 16.2}, "nearest_atom_to_that_site_now_A": 1.79, "Mg_to_that_A": 2.25, "host_atoms_well_off_their_sites": 3, "over_the_lowest_form_eV": {"r²SCAN": 1.71}}, {"form": "H", "Mg": {"height_A": 0.65, "neighbours_A": {"Mo": [2.59, 2.59, 2.67, 2.73, 2.74, 2.78, 2.92, 3.01, 3.16, 3.16, 3.18, 3.18, 3.25]}, "next_atom_beyond_those_A": 4.31, "Voronoi_volume_A3": 16.4, "from_the_nearest_Mo_site_A": 0.3, "Bader_charge_e": 1.53}, "emptiest_Mo_site_before_it_was_emptied": {"height_A": 1.87, "neighbours_A": {"Mo": [2.62, 2.62, 2.65, 2.65, 2.68, 2.68, 2.76, 2.88, 3.02, 3.19, 3.19, 3.25, 3.25]}, "next_atom_beyond_those_A": 4.24, "Voronoi_volume_A3": 15.7}, "nearest_atom_to_that_site_now_A": 2.1, "Mg_to_that_A": 2.52, "host_atoms_well_off_their_sites": 3, "over_the_lowest_form_eV": {"r²SCAN": 1.78}}, {"form": "I", "Mg": {"height_A": 0.9, "neighbours_A": {"Mo": [2.64, 2.66, 2.66, 2.7, 2.71, 2.71, 2.74, 2.81, 2.88, 3.1, 3.16]}, "next_atom_beyond_those_A": 3.76, "Voronoi_volume_A3": 16.1, "from_the_nearest_Mo_site_A": 0.02, "Bader_charge_e": 1.5}, "emptiest_Mo_site_before_it_was_emptied": {"height_A": 1.03, "neighbours_A": {"Mo": [2.62, 2.68, 2.76, 2.76, 2.93, 3.09, 3.13, 3.13, 3.25, 3.25, 3.26]}, "next_atom_beyond_those_A": 3.46, "Voronoi_volume_A3": 19.6}, "nearest_atom_to_that_site_now_A": 2.43, "Mg_to_that_A": 3.72, "over_the_lowest_form_eV": {"r²SCAN": 2.68}}, {"form": "J", "Mg": {"height_A": 2.39, "neighbours_A": {"Mo": [2.63, 2.72, 2.84, 2.92, 2.93, 3.01, 3.02, 3.1, 3.15]}, "next_atom_beyond_those_A": 3.38, "Voronoi_volume_A3": 20.9, "from_the_nearest_Mo_site_A": 0.75, "Bader_charge_e": 1.5}, "emptiest_Mo_site_before_it_was_emptied": {"height_A": 1.06, "neighbours_A": {"Mo": [2.56, 2.7, 2.73, 2.73, 2.78, 2.78, 2.92, 3.07, 3.07, 3.09, 3.21, 3.21, 3.24, 3.27]}, "next_atom_beyond_those_A": 4.38, "Voronoi_volume_A3": 16.5}, "nearest_atom_to_that_site_now_A": 2.39, "Mg_to_that_A": 2.39, "host_atoms_well_off_their_sites": 2, "over_the_lowest_form_eV": {"r²SCAN": 3.03}}], "main_hops": [{"hop": 1, "between_forms": ["F", "G"], "atoms_that_move_A": [["Mg", 2.05], ["Mo", 1.13]], "Mg_at_the_top": {"height_A": 1.74, "neighbours_A": {"Mo": [2.48, 2.51, 2.69, 2.8, 2.81, 2.98, 3.07]}, "next_atom_beyond_those_A": 3.23, "Voronoi_volume_A3": 18.2, "Bader_charge_e": 1.49}, "top_over_its_two_ends_eV": {"r²SCAN": [0.52, 0.24]}, "top_over_the_lowest_form_eV": {"r²SCAN": 1.95}}, {"hop": 2, "between_forms": ["one that isn't listed", "G"], "atoms_that_move_A": [["Mo", 2.24], ["Mo", 1.05], ["Mo", 0.91]], "Mo_at_the_top": {"height_A": 1.61, "neighbours_A": {"Mo": [2.36, 2.44, 2.61, 2.66, 2.86, 3.0]}, "next_atom_beyond_those_A": 3.17, "Voronoi_volume_A3": 17.3, "Bader_charge_e": -0.11}, "top_over_the_lowest_form_eV": {"r²SCAN": 2.21}}, {"hop": 3, "between_forms": ["D", "H"], "atoms_that_move_A": [["Mo", 2.37], ["Mo", 0.81]], "Mo_at_the_top": {"height_A": 1.24, "neighbours_A": {"Mo": [2.4, 2.6, 2.74, 2.78, 2.93], "Mg": [2.48]}, "next_atom_beyond_those_A": 3.19, "Voronoi_volume_A3": 17.6, "Bader_charge_e": -0.27}, "top_over_its_two_ends_eV": {"r²SCAN": [1.01, 0.52]}, "top_over_the_lowest_form_eV": {"r²SCAN": 2.3}}, {"hop": 4, "between_forms": ["J", "E"], "atoms_that_move_A": [["Mg", 2.5], ["Mo", 2.04], ["Mo", 1.27]], "Mg_at_the_top": {"height_A": 1.93, "neighbours_A": {"Mo": [2.65, 2.66, 2.87, 2.89, 2.97, 3.07, 3.27, 3.29]}, "next_atom_beyond_those_A": 3.48, "Voronoi_volume_A3": 22.5, "Bader_charge_e": 1.49}, "top_over_its_two_ends_eV": {"r²SCAN": [0.11, 1.78]}, "top_over_the_lowest_form_eV": {"r²SCAN": 3.15}}, {"hop": 5, "between_forms": ["one that isn't listed", "one that isn't listed"], "atoms_that_move_A": [["Mo", 1.42], ["Mo", 1.02], ["Mo", 1.02]], "Mo_at_the_top": {"height_A": 2.12, "neighbours_A": {"Mo": [2.7, 2.7, 2.75, 2.75, 2.82, 2.82, 3.05, 3.13, 3.21], "Mg": [2.86]}, "next_atom_beyond_those_A": 3.38, "Voronoi_volume_A3": 18.7, "Bader_charge_e": -0.03}, "top_over_the_lowest_form_eV": {"r²SCAN": 3.43}}, {"hop": 6, "between_forms": ["I", "D"], "atoms_that_move_A": [["Mo", 2.59], ["Mo", 2.41]], "Mo_at_the_top": {"height_A": 0.67, "neighbours_A": {"Mo": [2.64, 2.66, 2.7, 2.72, 2.74, 2.75, 2.97, 3.15, 3.21]}, "next_atom_beyond_those_A": 3.73, "Voronoi_volume_A3": 20.1, "Bader_charge_e": 0.06}, "top_over_its_two_ends_eV": {"r²SCAN": [0.87, 2.26]}, "top_over_the_lowest_form_eV": {"r²SCAN": 3.55}}], "lowest_route_along_[1-10]": {"hops_in_a_repeat": 18, "repeat_A": {"[1-10]": 4.46, "[33-1]": 0.0}, "highest_hop": 3, "migration_barrier_eV": {"r²SCAN": 2.3, "PBEsol": 2.33, "RPBE": 2.31}}, "lowest_route_along_[33-1]": {"hops_in_a_repeat": 24, "repeat_A": {"[1-10]": 4.46, "[33-1]": 6.87}, "highest_hop": 6, "migration_barrier_eV": {"r²SCAN": 3.55, "PBEsol": 3.62, "RPBE": 3.37}}}, {"defect": "Mg as an interstitial, or on a site beside an interstitial Mo atom", "searched": {"PET-MAD": {"starts": 231, "forms": 112, "paths": 1242}, "r²SCAN": {"forms": 17, "paths": 9, "further_tops_looked_at": 51}}, "forms": [{"form": "A", "Mg": {"height_A": 0.54, "neighbours_A": {"Mo": [2.78, 2.99, 3.0, 3.06, 3.06, 3.19, 3.19, 3.2, 3.21, 3.22, 3.22, 3.37, 3.42, 3.43, 3.43, 3.46, 3.47]}, "next_atom_beyond_those_A": 3.83, "Voronoi_volume_A3": 20.7, "from_the_nearest_Mo_site_A": 0.49, "Bader_charge_e": 1.58}, "Mo_atom_farthest_off_a_site": {"height_A": 0.53, "neighbours_A": {"Mo": [2.47, 2.53, 2.58, 2.59, 2.75, 2.81, 2.83, 3.09, 3.11]}, "next_atom_beyond_those_A": 3.22, "Voronoi_volume_A3": 16.2, "from_the_nearest_Mo_site_A": 1.34}, "Mg_to_that_A": 3.22, "host_atoms_well_off_their_sites": 2, "over_the_lowest_form_eV": {"r²SCAN": 0.0}}, {"form": "B", "Mg": {"height_A": 0.55, "neighbours_A": {"Mo": [2.65, 2.67, 2.67, 2.67, 2.68, 2.68, 2.72, 2.88, 2.89, 3.02, 3.03]}, "next_atom_beyond_those_A": 4.09, "Voronoi_volume_A3": 15.4, "from_the_nearest_Mo_site_A": 0.07, "Bader_charge_e": 1.51}, "Mo_atom_farthest_off_a_site": {"height_A": 0.54, "neighbours_A": {"Mo": [2.48, 2.55, 2.55, 2.56, 2.72, 2.8, 2.82, 3.08, 3.1]}, "next_atom_beyond_those_A": 3.26, "Voronoi_volume_A3": 16.2, "from_the_nearest_Mo_site_A": 1.33}, "Mg_to_that_A": 4.09, "host_atoms_well_off_their_sites": 3, "over_the_lowest_form_eV": {"r²SCAN": 0.97}}, {"form": "C", "Mg": {"height_A": 0.55, "neighbours_A": {"Mo": [2.57, 2.59, 2.6, 2.62, 2.71, 2.74, 2.75]}, "next_atom_beyond_those_A": 3.15, "Voronoi_volume_A3": 16.6, "from_the_nearest_Mo_site_A": 1.43, "Bader_charge_e": 1.49}, "host_atoms_well_off_their_sites": 1, "over_the_lowest_form_eV": {"r²SCAN": 1.24}}, {"form": "D", "Mg": {"height_A": 0.76, "neighbours_A": {"Mo": [2.4, 2.53, 2.6, 2.62, 2.62, 2.66, 2.67]}, "next_atom_beyond_those_A": 3.05, "Voronoi_volume_A3": 15.6, "from_the_nearest_Mo_site_A": 1.81, "Bader_charge_e": 1.47}, "over_the_lowest_form_eV": {"r²SCAN": 1.83}}, {"form": "E", "Mg": {"height_A": 1.53, "neighbours_A": {"Mo": [2.4, 2.54, 2.66, 2.66, 2.79, 2.87, 3.03, 3.04]}, "next_atom_beyond_those_A": 3.26, "Voronoi_volume_A3": 16.6, "from_the_nearest_Mo_site_A": 0.6, "Bader_charge_e": 1.51}, "Mo_atom_farthest_off_a_site": {"height_A": 0.48, "neighbours_A": {"Mo": [2.31, 2.7, 2.71, 2.74, 2.75], "Mg": [2.4]}, "next_atom_beyond_those_A": 3.13, "Voronoi_volume_A3": 17.5, "from_the_nearest_Mo_site_A": 1.8}, "Mg_to_that_A": 2.4, "host_atoms_well_off_their_sites": 3, "over_the_lowest_form_eV": {"r²SCAN": 3.42}}], "main_hops": [{"hop": 1, "between_forms": ["C", "D"], "atoms_that_move_A": [["Mg", 1.85], ["Mo", 1.65]], "Mg_at_the_top": {"height_A": 0.41, "neighbours_A": {"Mo": [2.39, 2.43]}, "next_atom_beyond_those_A": 2.71, "Voronoi_volume_A3": 16.3, "Bader_charge_e": 1.5}, "top_over_its_two_ends_eV": {"r²SCAN": [0.64, 0.04]}, "top_over_the_lowest_form_eV": {"r²SCAN": 1.87}}, {"hop": 2, "between_forms": ["B", "E"], "atoms_that_move_A": [["Mg", 3.09], ["Mo", 1.18]], "Mg_at_the_top": {"height_A": 1.48, "neighbours_A": {"Mo": [2.38, 2.47]}, "next_atom_beyond_those_A": 2.73, "Voronoi_volume_A3": 18.1, "Bader_charge_e": 1.48}, "top_over_its_two_ends_eV": {"r²SCAN": [2.62, 0.17]}, "top_over_the_lowest_form_eV": {"r²SCAN": 3.59}}], "lowest_route_along_[1-10]": {"hops_in_a_repeat": 3, "repeat_A": {"[1-10]": 4.46, "[33-1]": 0.0}, "highest_hop": 1, "migration_barrier_eV": {"r²SCAN": 1.87, "PBEsol": 2.01, "RPBE": 1.96}}, "lowest_route_along_[33-1]": {"hops_in_a_repeat": 14, "repeat_A": {"[1-10]": 4.46, "[33-1]": 6.87}, "highest_hop": 2, "migration_barrier_eV": {"r²SCAN": 3.59, "PBEsol": 3.6, "RPBE": 3.44}}}], "result": {"in the perfect crystal": {"carried_in_r²SCAN_by": "Mg in place of Mo, with one Mo vacancy", "activation_energy_eV": {"r²SCAN": 4.31, "PBEsol": 4.15, "RPBE": 3.86}}, "along [1-10]": {"carried_in_r²SCAN_by": "Mg as an interstitial, or on a site beside an interstitial Mo atom", "activation_energy_eV": {"r²SCAN": 2.03, "PBEsol": 2.07, "RPBE": 2.02}}, "along [33-1]": {"carried_in_r²SCAN_by": "Mg as an interstitial, or on a site beside an interstitial Mo atom", "activation_energy_eV": {"r²SCAN": 3.75, "PBEsol": 3.66, "RPBE": 3.51}}, "segregation_energy_eV_negative_if_bound": {"r²SCAN": -0.98, "PBEsol": -0.96, "RPBE": -0.94}, "easiest_top_over_the_lowest_state_in_the_perfect_crystal_eV": {"r²SCAN": 1.05, "PBEsol": 1.11, "RPBE": 1.08}, "easiest_direction_less_the_perfect_crystal_eV": {"r²SCAN": -2.28, "PBEsol": -2.08, "RPBE": -1.84}, "agreement": "The methods agree on the sign. In r²SCAN, PBEsol and RPBE the activation energy is lower along the boundary. They span 0.44 eV, or 19% of the largest.", "with_the_segregation_energy_counted": {"about": "That difference plus the segregation energy is the change in the activation energy of the flux of Mg, while it's dilute and in equilibrium with the perfect crystal. A strongly bound one soon fills its sites, and then gains less.", "easiest_direction_less_the_perfect_crystal_eV": {"r²SCAN": -3.27, "PBEsol": -3.04, "RPBE": -2.78}, "agreement": "The methods agree on the sign. In r²SCAN, PBEsol and RPBE that flux has a lower activation energy along the boundary. They span 0.49 eV, or 15% of the largest."}, "log10_rates": {"about": "The common logarithm of (kT/h) exp(−E/kT), per second, with that activation energy as E. The prefactor is assumed, and entropies and correlation are left out, so it may be off by a few powers of ten.", "at_100_C": {"easiest direction": {"r²SCAN": -14.5, "PBEsol": -15.1, "RPBE": -14.4, "spread": 0.7}, "perfect crystal": {"r²SCAN": -45.3, "PBEsol": -43.2, "RPBE": -39.2, "spread": 6.1}}, "at_400_C": {"easiest direction": {"r²SCAN": -2.1, "PBEsol": -2.4, "RPBE": -2.0, "spread": 0.4}, "perfect crystal": {"r²SCAN": -19.1, "PBEsol": -17.9, "RPBE": -15.8, "spread": 3.3}}}}, "structures": {"of": "Mg as an interstitial, or on a site beside an interstitial Mo atom, at the boundary, relaxed in r²SCAN", "cell_A": [[4.4559, 6.867, 0.0], [-4.4559, 6.867, 0.0], [0.0, 0.0, 28.1964]], "boundary_at_z_A": 14.1, "symbols": "Mo Mo Mo Mo Mo Mo Mo Mo Mo Mo Mo Mo Mo Mo Mo Mo Mo Mo Mo Mo Mo Mo Mo Mo Mo Mo Mo Mo Mo Mo Mo Mo Mo Mo Mo Mo Mo Mo Mo Mo Mo Mo Mo Mo Mo Mo Mo Mo Mo Mo Mo Mo Mo Mo Mo Mo Mo Mo Mo Mo Mo Mo Mo Mo Mo Mo Mo Mo Mo Mo Mo Mo Mo Mo Mo Mo Mo Mo Mo Mo Mo Mo Mo Mo Mo Mo Mo Mo Mo Mo Mo Mo Mo Mo Mo Mo Mo Mo Mo Mo Mo Mo Mo Mo Mo Mo Mo Mo Mg", "lowest_form_A": [[1.11, 2.81, 0.49], [3.34, 4.98, 0.5], [1.11, 0.24, 1.03], [3.34, 2.45, 1.87], [3.34, 0.03, 26.59], [1.11, 4.84, 27.13], [3.34, 2.54, 27.31], [1.11, 9.68, 0.49], [3.34, 11.85, 0.5], [1.11, 7.11, 1.03], [3.34, 9.32, 1.87], [3.34, 6.89, 26.59], [1.11, 11.71, 27.13], [3.34, 9.41, 27.31], [1.12, 4.7, 2.18], [3.34, 6.81, 2.61], [1.12, 2.08, 3.3], [3.34, 4.3, 3.71], [1.12, 6.46, 4.2], [3.34, 1.75, 4.78], [1.12, 3.93, 5.24], [3.34, 6.1, 5.72], [1.12, 1.39, 6.27], [3.34, 3.57, 6.77], [1.12, 5.74, 7.26], [3.34, 1.03, 7.8], [1.11, 3.21, 8.3], [3.34, 5.38, 8.78], [1.11, 0.69, 9.29], [3.34, 2.84, 9.84], [1.12, 5.02, 10.27], [3.34, 0.32, 10.84], [1.12, 2.49, 11.35], [3.34, 4.68, 11.8], [1.18, 6.87, 12.3], [3.34, 1.95, 12.96], [1.16, 4.32, 13.19], [3.34, 3.81, 14.62], [1.01, 1.94, 14.63], [0.12, 6.53, 14.62], [1.16, 4.35, 16.06], [3.34, 1.98, 16.29], [1.06, 0.04, 16.96], [3.34, 4.72, 17.44], [1.12, 2.54, 17.91], [3.34, 0.37, 18.41], [1.12, 5.07, 18.98], [3.34, 2.89, 19.42], [1.11, 0.75, 19.96], [3.34, 5.44, 20.46], [1.11, 3.29, 20.97], [3.34, 1.1, 21.45], [1.12, 5.82, 22.01], [3.34, 3.64, 22.48], [1.12, 1.48, 22.98], [3.34, 6.18, 23.5], [1.12, 4.02, 24.02], [3.34, 1.82, 24.45], [1.12, 6.55, 25.07], [3.34, 4.42, 25.53], [1.11, 2.18, 25.95], [1.12, 11.57, 2.18], [3.34, 13.68, 2.62], [1.12, 8.95, 3.3], [3.34, 11.17, 3.71], [1.11, 13.32, 4.2], [3.34, 8.61, 4.77], [1.11, 10.8, 5.24], [3.34, 12.97, 5.72], [1.11, 8.26, 6.27], [3.34, 10.44, 6.76], [1.11, 12.61, 7.26], [3.34, 7.9, 7.79], [1.12, 10.08, 8.3], [3.34, 12.25, 8.79], [1.12, 7.55, 9.3], [3.34, 9.73, 9.82], [1.11, 11.89, 10.27], [3.34, 7.21, 10.84], [1.12, 9.35, 11.35], [3.34, 11.59, 11.82], [1.06, 13.74, 12.3], [3.34, 9.02, 12.89], [1.07, 11.19, 13.2], [3.34, 10.93, 14.62], [1.22, 8.8, 14.63], [2.11, 13.39, 14.62], [1.07, 11.22, 16.06], [3.34, 9.04, 16.36], [1.17, 6.91, 16.96], [3.34, 11.64, 17.41], [1.11, 9.4, 17.91], [3.34, 7.26, 18.41], [1.11, 11.94, 18.98], [3.34, 9.79, 19.43], [1.12, 7.62, 19.96], [3.34, 12.32, 20.45], [1.12, 10.15, 20.97], [3.34, 7.97, 21.45], [1.12, 12.69, 22.01], [3.34, 10.52, 22.48], [1.11, 8.35, 22.98], [3.34, 13.05, 23.5], [1.11, 10.89, 24.02], [3.34, 8.69, 24.45], [1.11, 13.42, 25.07], [3.34, 11.28, 25.54], [1.11, 9.04, 25.95], [-1.11, -0.28, 14.64]], "top_of_the_easiest_route_A": [[1.11, 2.81, 0.49], [3.34, 4.98, 0.5], [1.11, 0.24, 1.03], [3.34, 2.45, 1.87], [3.34, 0.03, 26.59], [1.11, 4.84, 27.13], [3.34, 2.54, 27.31], [1.11, 9.68, 0.49], [3.34, 11.85, 0.5], [1.11, 7.11, 1.03], [3.34, 9.32, 1.87], [3.34, 6.89, 26.59], [1.11, 11.71, 27.13], [3.34, 9.41, 27.31], [1.09, 4.7, 2.18], [3.31, 6.8, 2.62], [1.08, 2.07, 3.3], [3.3, 4.29, 3.71], [1.06, 6.43, 4.2], [3.28, 1.72, 4.77], [1.05, 3.9, 5.24], [3.26, 6.07, 5.72], [1.02, 1.36, 6.27], [3.25, 3.53, 6.77], [1.01, 5.69, 7.26], [3.23, 0.98, 7.79], [1.0, 3.15, 8.29], [3.21, 5.33, 8.77], [0.96, 0.62, 9.31], [3.21, 2.78, 9.83], [0.97, 4.96, 10.25], [3.13, 0.25, 10.8], [0.98, 2.37, 11.36], [3.21, 4.58, 11.74], [0.61, 6.81, 12.22], [3.27, 1.97, 13.07], [1.02, 4.17, 13.14], [3.38, 4.02, 14.61], [1.13, 1.88, 14.59], [3.98, 6.64, 15.55], [1.23, 4.49, 15.96], [3.46, 2.19, 16.35], [1.37, 0.09, 16.96], [3.49, 4.79, 17.48], [1.25, 2.62, 17.89], [3.52, 0.44, 18.41], [1.25, 5.15, 18.95], [3.46, 2.96, 19.43], [1.23, 0.8, 19.95], [3.45, 5.5, 20.47], [1.22, 3.33, 20.96], [3.44, 1.15, 21.45], [1.2, 5.87, 22.0], [3.42, 3.69, 22.48], [1.19, 1.51, 22.98], [3.4, 6.21, 23.51], [1.17, 4.05, 24.02], [3.39, 1.84, 24.45], [1.15, 6.57, 25.07], [3.37, 4.43, 25.54], [1.13, 2.19, 25.94], [1.09, 11.56, 2.18], [3.31, 13.66, 2.61], [1.08, 8.93, 3.3], [3.3, 11.15, 3.71], [1.06, 13.3, 4.2], [3.28, 8.59, 4.77], [1.04, 10.77, 5.24], [3.26, 12.94, 5.72], [1.02, 8.22, 6.26], [3.25, 10.39, 6.76], [1.01, 12.56, 7.26], [3.23, 7.85, 7.8], [1.0, 10.02, 8.29], [3.21, 12.18, 8.76], [0.98, 7.5, 9.28], [3.2, 9.64, 9.82], [0.97, 11.84, 10.28], [3.19, 7.12, 10.87], [0.97, 9.26, 11.36], [3.16, 11.46, 11.75], [0.96, 13.68, 12.46], [3.21, 8.94, 12.95], [1.01, 11.16, 13.21], [3.38, 10.99, 14.57], [1.19, 8.8, 14.69], [3.44, 13.53, 15.2], [1.26, 11.25, 16.03], [3.49, 9.1, 16.36], [1.27, 6.97, 16.8], [3.49, 11.67, 17.45], [1.25, 9.46, 17.9], [3.48, 7.32, 18.44], [1.25, 11.99, 18.99], [3.46, 9.83, 19.43], [1.24, 7.65, 19.92], [3.46, 12.36, 20.46], [1.22, 10.19, 20.97], [3.44, 8.02, 21.46], [1.2, 12.73, 22.01], [3.42, 10.55, 22.48], [1.18, 8.38, 22.97], [3.4, 13.08, 23.51], [1.17, 10.92, 24.02], [3.39, 8.71, 24.45], [1.15, 13.43, 25.07], [3.37, 11.3, 25.54], [1.14, 9.05, 25.95], [2.5, 6.41, 13.69]]}, "notes_on_the_results": {"doubts": ["For Mg in place of Mo, with one Mo vacancy, at the boundary: in this narrow cell it can travel through its periodic image, by a closed row of displaced atoms or by leaving a part of itself behind, which is no lone defect's route. Such forms, and the hops whose proposed paths do so, were set aside. "]}, "run_times": ["search for forms and paths on the learned potential PET-MAD, 40 runs (107 to 129 atoms): 1 to 3,639 s each on 8 vCPUs (AMD EPYC, AMD EPYC 9755, Intel Xeon).", "search for forms and paths on the learned potential PET-MAD, 3 runs (107 to 109 atoms): 2,081 to 6,325 s each on 16 vCPUs (AMD EPYC 9755).", "force constants on the learned potential PET-MAD, from which DFT's optimiser starts, 31 runs (107 to 109 atoms): 31 to 265 s each on 8 vCPUs (AMD EPYC 9755).", "r²SCAN relaxations of forms, paths and saddles in the DFT code, 43 runs (107 to 109 atoms): 11 to 287 s each on one H100.", "r²SCAN single point, with a search for lower electronic states, in the DFT code, 29 runs (107 to 128 atoms): 32 to 58 s each on one H100.", "PBEsol stresses of the perfect crystal, for its lattice, in the DFT code (1 atoms): 5 s on 16 vCPUs (AMD EPYC).", "PBEsol single point, with a search for lower electronic states, in the DFT code, 9 runs (107 to 109 atoms): 428 to 731 s each on 8 vCPUs (AMD EPYC 9755, Intel Xeon).", "RPBE stresses of the perfect crystal, for its lattice, in the DFT code (1 atoms): 4 s on 16 vCPUs (AMD EPYC).", "RPBE single point, with a search for lower electronic states, in the DFT code, 9 runs (107 to 109 atoms): 526 to 760 s each on 8 vCPUs (AMD EPYC, AMD EPYC 9755).", "r²SCAN single point, with a search for lower electronic states, in the DFT code (108 atoms): 41 s on one H200.", "r²SCAN relaxations of forms, paths and saddles in the DFT code, 5 runs (127 to 128 atoms): 361 to 1,379 s each on 8 vCPUs (AMD EPYC 9755).", "PBEsol single point, with a search for lower electronic states, in the DFT code, 3 runs (127 to 128 atoms): 25 to 33 s each on one H100.", "RPBE single point, with a search for lower electronic states, in the DFT code, 3 runs (127 to 128 atoms): 19 to 29 s each on one H100.", "r²SCAN single point, with a search for lower electronic states, in the DFT code (128 atoms): 265 s on 16 vCPUs (AMD EPYC).", "PBEsol single point, with a search for lower electronic states, in the DFT code (128 atoms): 143 s on 16 vCPUs (AMD EPYC).", "RPBE single point, with a search for lower electronic states, in the DFT code (128 atoms): 108 s on 16 vCPUs (AMD EPYC)."]}